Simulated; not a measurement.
{"formula": "TiS3", "space_group": "P2_1/m", "property": "the optical frequencies, with the atoms that move in each", "method": {"name": "lattice dynamics at Γ, starting from the crystal as relaxed in r²SCAN+D3", "program": "our DFT code", "run_in": "r²SCAN+D3", "as_run": ["Our DFT code calculated the vibrations at Γ by perturbation theory in r²SCAN+D3, for the relaxed crystal."], "in_general": "The harmonic frequencies at the zone centre of the primitive cell are calculated in the ground state's own method and magnetic order, for a metal or an insulator. They leave out the longitudinal shift, anharmonicity and the rest of the zone, so they can't show that a crystal is stable. Against 15 or more crystals' measurements, r²SCAN's and HSE06's highest frequency was typically 2 or 3% off, more if soft. Our DFT code gives the force constants, or VASP the forces on displaced atoms, from which our own scripts take them. The scripts impose the crystal's symmetry and the acoustic sum rule, and find the modes."}, "notes": ["Our DFT code calculated the vibrations at Γ by perturbation theory in r²SCAN+D3, for the relaxed crystal."], "structure": {"cell": {"a": 4.979, "b": 3.396, "c": 8.781, "beta": 97.33}, "sites": [["Ti", "2e", 0.216, 0.25, 0.3472], ["S", "2e", 0.0289, 0.25, 0.8226], ["S", "2e", 0.6218, 0.25, 0.8265], ["S", "2e", 0.7382, 0.25, 0.4497]], "relaxed_in": "r²SCAN+D3", "starting_structure": "a measured one from the Crystallography Open Database"}, "values": {"lowest_optical_vibration_at_Γ_in_cm⁻¹": 88, "highest_vibration_at_Γ_without_the_longitudinal_shift_in_cm⁻¹": 573}, "notes_on_the_results": {"notes": ["Optical vibrations at Γ in cm⁻¹, each with the element that has the largest share of its kinetic energy: 88 (89% S), 88 (100% S), 96 (100% S), 106 (93% S), 120 (70% S), 129 (64% S), 180 (71% S), 210 (99% S), 217 (99% S), 224 (98% S), 272 (68% Ti), 278 (66% Ti), 300 (91% S), 302 (85% S), 306 (73% S), 311 (65% S), 332 (58% Ti), 374 (50% S), 404 (50% Ti), 568 (98% S), 573 (98% S). In a polar crystal these are the transverse frequencies.", "Each element's frequency in cm⁻¹, if one of its atoms moved in every primitive cell, all in step, with the other atoms held, as a root mean square over sites and directions: Ti 269 and S 278. That leaves out the forces between an atom and its own copies, the nearest 3.4 Å away, so an atom that moved alone could be far faster. The root mean square of all the frequencies at Γ, with the three acoustic ones as zero, is 276 cm⁻¹."]}, "run_times": {"this_calculation": ["Our DFT code, r²SCAN+D3 DFPT Γ-point phonons with their ground state (8 atoms, 288 k-points): 7.7 min on 16 vCPUs (Intel Xeon)."]}}